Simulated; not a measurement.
{"formula": "CaPt4Ga2", "space_group": "P4_2/mnm", "property": "electric field gradients and quadrupole couplings", "method": {"name": "r²SCAN", "program": "dft", "known_error": "These runs use's own PAW data, which differ from the ground state's."}, "notes": ["The gradients are for atoms at rest. Vzz is the tensor's principal value of largest size. A coupling is the size of eQVzz/h, for the isotope's tabulated quadrupole moment Q (Stone, IAEA, INDC(NDS)-0833, 2021).", "Spin–orbit coupling is left out, which can move the gradients at and beside Pt. In our tests it moved some heavy elements' by next to nothing, and Bi's in Bi₂Se₃ by over half.", "We haven't compared a gradient at Pt with measurement, so the known error doesn't cover it."], "caution": "Some of these results are doubtful; see the notes after them.", "values": {"sites": {"Ca": {"Vzz_1e21_V_per_m2": 1.36, "asymmetry": 0.55, "isotope": "43Ca", "quadrupole_coupling_size_MHz": 1.34, "highest_NQR_line_MHz": 0.279}, "Pt": {"Vzz_1e21_V_per_m2": -13.8, "asymmetry": 0.43, "Vzz_axis": "at right angles to c (towards a neighbouring Pt)"}, "Ga": {"Vzz_1e21_V_per_m2": 8.11, "asymmetry": 0.05, "isotope": "69Ga", "quadrupole_coupling_size_MHz": 33.5, "highest_NQR_line_MHz": 16.8}}}, "structure": {"cell": {"a": 7.784, "c": 3.973}, "sites": [["Ca", "2a", 0, 0, 0], ["Pt", "8i", 0.1662, 0.5803, 0], ["Ga", "4f", 0.2738, 0.2738, 0]], "relaxed_in": "r²SCAN", "starting_structure": "a calculated one from the Alexandria database"}, "ground_state": {"method": "r²SCAN", "program": "dft", "energy_above_hull_meV_per_atom": 29, "magnetic_order": "none"}, "notes_on_the_results": {"notes": ["By Löwdin's projections in the DFT code, Pt's d orbitals hold 9.03 electrons, and dxy + dx²−y² − (dxz + dyz)/2 − dz² is +0.03, with z along the axis of Vzz. These counts move charge from anions to cations, so they compare only between sites with like neighbours, and to about 0.03 electron. A positive imbalance makes Vzz more positive, but uneven p orbitals, which aren't counted, often outweigh it.", "The gradient at Pt is what is left of large parts that cancel.", "At Ca and Ga, a coarser mesh of k-points may change the gradient by up to a quarter, or by 0.04 × 10²¹ V/m² where it is small."]}, "run_times": {"this_property": ["r²SCAN single point with electric field gradients (14 atoms, 704 k-points): 90 s on 4 vCPUs (Intel Xeon).", "r²SCAN single point with electric field gradients on a coarser k-mesh as a check (14 atoms, 400 k-points): 18 s on 4 vCPUs (AMD EPYC).", "r²SCAN single point (14 atoms, 400 k-points): 53 s on 4 vCPUs (AMD EPYC).", "Together these used 11 vCPU-minutes."]}}